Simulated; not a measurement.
{"formula": "Rb3Np3TiS8", "space_group": "R-3m", "property": "band gap", "method": {"name": "HSE06, without phonons or spin–orbit coupling", "program": "dft", "known_error": "We have no test on such magnets, and in our tests on four magnetic dioxides of actinides HSE06 missed the measured gap by 0.3 eV on average."}, "notes": ["The least direct gap is taken within one spin.", "Whether the gap is direct is judged in the zone of the magnetic cell, which is twice as large as the crystal's primitive cell and folds its bands.", "HSE06 can hold up moments and open a false gap in a compound that is really a metal, as many with one d electron or a mixed valence are.", "HSE06 with spin–orbit coupling isn't set up here for magnets.", "Spin–orbit coupling, which is left out, splits a partly filled f shell, and may change this gap markedly.", "The remaining notes are on the crystal's structure and ground state.", "A partly filled 5f shell has several states in r²SCAN, and a calculation can end in one that is up to 0.1 eV per atom above the lowest, with another gap and another ranking of the magnetic orders.", "The ground state's moments on neptunium are the spins alone, without the orbital moments that spin–orbit coupling brings. The real moments on neptunium, and their order, may be quite different, or they may vanish.", "r²SCAN puts the filled 5f levels of neptunium too high and the empty ones too low, which can close a gap, and then makes its magnetic order unreliable.", "r²SCAN+rVV10 can give a metal moments that are too large, or that the real one lacks, and can choose the wrong order."], "caution": "Some of these results are doubtful; see the notes after them.", "structure": {"cell": {"a": 7.976, "c": 23.254}, "sites": [["Rb", "9d", 0.5, 0, 0.5], ["Np", "9e", 0.5, 0, 0], ["Ti", "3a", 0, 0, 0], ["S", "6c", 0, 0, 0.2669], ["S", "18h", 0.1523, 0.8477, 0.0605]], "relaxed_in": "r²SCAN+rVV10", "starting_structure": "a calculated one from the Alexandria database"}, "values": {"band_gap_eV": 0.35, "gap_type": "between opposite spins", "least_direct_gap_eV": 0.42, "band_gap_with_spin_orbit_eV": null}, "ground_state": {"method": "r²SCAN+rVV10", "program": "dft", "energy_above_hull_meV_per_atom": 56, "band_gap_eV": 0.0, "band_gap_with_spin_orbit_eV": 0.0, "magnetic_order": "ferrimagnetic"}, "notes_on_the_results": {"notes": ["The valence top is in the minority spin, and the conduction bottom in the other.", "HSE06's state is the lower of two that were found with the d or f orbitals filled differently, by 2 meV per atom.", "The remaining notes are on the crystal's structure and ground state.", "The Ti ions lie on a symmetry axis and, by a rough count from the net moment, may have their d level partly filled, and no run started from a Jahn–Teller distortion that alternates from ion to ion. So r²SCAN+rVV10 could have missed a gap that needs such a distortion, or an order of the orbitals or charges.", "In its magnetic order, a distortion shifts atoms by up to 0.01 Å, which is averaged out in the structure that is given.", "The ground state's bands, in r²SCAN+rVV10, touch or overlap only slightly, and that functional can close a real gap.", "Spin–orbit coupling takes the ground state's density of states at the Fermi level from 0.16 to 0.10 per eV per atom."]}, "run_times": {"this_property": ["HSE06 single point with band energies, 4 runs (30 atoms, 25 k-points, spin-polarised): from 62 min (bands at 4 k-points) to 9.5 h (bands at 9 k-points) on 32 vCPUs (Intel Xeon), summing to 25 h.", "PBEsol+U single point, with its SCF unconverged (30 atoms, 4 k-points, spin-polarised): 4.6 min on 4 vCPUs (Intel Xeon).", "PBEsol+U single point, 3 runs (30 atoms, 4 k-points, spin-polarised): 70 s to 22 min each on 4 vCPUs (Intel Xeon), summing to 25 min.", "PBEsol+U search for the lowest filling of the orbitals (30 atoms, 4 k-points, spin-polarised, light settings): 8.0 min on 4 vCPUs (Intel Xeon).", "HSE06 single point with band energies, with its SCF unconverged, 5 runs (30 atoms, 25 k-points, spin-polarised): from 5.0 min to 11 min (both of those: bands at 4 k-points) on 32 vCPUs (Intel Xeon), summing to 41 min.", "Together these used 829 vCPU-hours."]}}